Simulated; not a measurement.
{"formula": "FrRbSO4", "space_group": "P3m1", "property": "spin–orbit splittings at the band edges", "method": {"name": "r²SCAN with spin–orbit coupling", "program": "dft", "known_error": "In our tests on 11 semiconductors with no atom heavier than tellurium, r²SCAN's split-off energies were typically 5% under the measured ones (in Carrier and Wei, arXiv:cond-mat/0403409), while its gaps are usually too narrow, and its spin splittings have had only one test against measurement (Sakano et al., arXiv:1205.3005)."}, "notes": ["The bands, and so the gap, were made self-consistent with spin–orbit coupling, with no atom moved.", "The remaining notes are on the crystal's structure and ground state.", "Nearly all the compounds of Fr from which the hull is built are copies of like elements' compounds, so a missing competing phase is likelier than usual.", "The gap in r²SCAN is typically 20 to 30% too narrow, by our tests."], "structure": {"cell": {"a": 6.307, "c": 8.173}, "sites": [["Fr", "1a", 0, 0, 0], ["Fr", "1b", "1/3", "2/3", 0.314], ["Rb", "1a", 0, 0, 0.4992], ["Rb", "1c", "2/3", "1/3", 0.7035], ["S", "1b", "1/3", "2/3", 0.7659], ["S", "1c", "2/3", "1/3", 0.2315], ["O", "1b", "1/3", "2/3", 0.9455], ["O", "1c", "2/3", "1/3", 0.0512], ["O", "3d", 0.2052, 0.7948, 0.7024], ["O", "3d", 0.7945, 0.2055, 0.295]], "relaxed_in": "r²SCAN", "starting_structure": "a guess, made by putting other elements into another crystal's structure, with its cell estimated from like compounds, by learned potentials and a fit to DFT's volumes"}, "values": {"r²SCAN_gap_without_the_coupling_eV": 5.38, "r²SCAN_gap_with_the_coupling_eV": 5.36, "valence_top_at": "K", "conduction_bottom_at": "Γ", "valence_spin_splitting_meV": 20, "conduction_spin_splitting_meV": 0, "conduction_spin_splitting_coefficient_α_eV_Å": "under 0.05"}, "ground_state": {"method": "r²SCAN", "program": "dft", "energy_above_hull_meV_per_atom": 23, "magnetic_order": "none"}, "notes_on_the_results": {"notes": ["Without the coupling, neither edge is a threefold level that lies clear of the other bands, so no split-off energy is given.", "Spins at the valence edge: the band's two branches lie 20 meV apart, with their spins along [0 0 1]. The edge is a valley away from the k-points at which time reversal makes them meet, so it has no linear coefficient.", "Spins at the conduction edge: the band's two branches lie within 1 meV of each other. Near Γ they have no splitting that is linear in k, or one with a coefficient under 0.05 eV Å."]}, "run_times": {"this_property": ["r²SCAN+SOC single point with band energies (14 atoms, 36 k-points, with a search for the band edges over many further k-points): 2.8 min on 16 vCPUs (Intel Xeon)."]}}